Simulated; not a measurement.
{"formula": "Ca2La2Co", "space_group": "P4/mmm", "property": "Bader charges", "method": {"name": "r²SCAN, with Bader's analysis of the density", "program": "our DFT code", "known_error": "In our tests on over 100 crystals, our DFT code's and VASP's mean charges of an element differed by 0.01 e in the median, and by about 0.3 e at most, in perchlorates, where our DFT code's match a calculation with all the electrons."}, "notes": ["Sites are numbered by element in the order of the structure's list, and are given only where an element's atoms differ by 0.05 e or more.", "A Bader charge is not an oxidation state: in a salt it's usually smaller, and in an alloy it also counts how the atoms share the space.", "Our own script averages the atoms' charges, and gives any maximum of the density on a bond between two like atoms of a non-metal or metalloid to those atoms.", "Electrons between the atoms, as in an electride, count as an atom's unless the density has a maximum there.", "The remaining notes are on the crystal's structure and ground state.", "r²SCAN puts the magnetic metals Cr, Fe and Co too low in energy beside many of their compounds, so one that has been made can seem unstable, most of all where that element is among its competing phases."], "values": {"mean_charges_e": {"Ca": 0.76, "La": 0.26, "Co": -2.06}, "charges_of_unlike_sites_e": {"Ca1": 1.18, "Ca2": 0.35}, "mean_basin_volumes_Å3": {"Ca": 27.3, "La": 40.8, "Co": 35.3}}, "structure": {"cell": {"a": 5.367, "c": 5.952}, "sites": [["Ca", "1a", 0, 0, 0], ["Ca", "1c", 0.5, 0.5, 0], ["La", "2e", 0, 0.5, 0.5], ["Co", "1b", 0, 0, 0.5]], "relaxed_in": "r²SCAN", "starting_structure": "a calculated one from the Alexandria database"}, "ground_state": {"method": "r²SCAN", "program": "our DFT code", "energy_above_hull_meV_per_atom": 68, "magnetic_order": "none"}, "run_times": {"this_property": ["Our DFT code, r²SCAN single point with Bader charges (5 atoms, 500 k-points): 18 s on 4 vCPUs (AMD EPYC)."]}}